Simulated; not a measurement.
{"property": "the formation energy and dipole of a step, from a vicinal face", "crystal": "fcc Rh", "terrace": "(111)", "step": "the open step along [11-2]", "vicinal_face": "(465)", "PBEsol_sizes_ang": {"terraces' width": 13.34, "step's period": 4.62, "step's height": 2.18}, "series": ["The open step along [11-2] on Rh(111), by the terraces' width", "The open step along [11-2] between (111) terraces, on the (465) faces of fcc crystals, by the crystal"], "method": "Plane-wave PAW DFT in VASP 6.6.1, in r²SCAN+rVV10, PBEsol, RPBE and LDA, with the dataset Rh (made for PBE), a cutoff of 400 eV and 0.3 eV of first-order Methfessel–Paxton smearing, from which the energies are extrapolated to none. In rVV10, b is 11.95. PBEsol relaxed the atoms, keeping their symmetry, until no force passed 0.010 eV/Å, with rough real-space projectors and 14 k-points in the whole zone. Each method's energy is a single point on that structure, stretched to the method's own bulk lattice, on 62 k-points in PBEsol and as dense a mesh in the others. Each slab's energy includes a small correction for the truncation of its Ewald sum. The runs have no spin. There is no spin–orbit, zero-point or thermal term. No reconstruction was tried, though some real faces and edges have one.", "definitions": "A vicinal face is a regular staircase of terraces and steps, each one layer high. The step's energy is the face's energy less that of its terraces, for each period or length of step, so it includes the steps' interaction at this spacing. The terraces' part is read from a straight line through the energies of relaxed flat slabs of 4 to 12 layers, whose single points have 1764 k-points, at as many Rh atoms for the area projected on the terrace. That fit, and the mean that gives the terrace's work function, weight the thicker slabs more. The dipole is the fall in the work function from the flat terrace's, times the face's area for each period of step and the vacuum's permittivity, and is positive with its positive end outward. Each slab was cut from the bulk crystal with a centre of inversion, so that its two faces are alike, and no atom is held. Lengths are in Å, and atoms are listed from the outermost in. Neighbours are those within 3.20 Å as cut. An atom's move and the mean change in its distances to them are from the slab as cut. Its d centre is the mean energy of its filled d states, relative to the Fermi level.", "known_errors": "This method missed our check against 13 measured step energies, some of which are free energies at high temperature. r²SCAN+rVV10's median error was 17% (PBEsol 11%, LDA 14%, RPBE 41%), within our mark of 20%, but only 61% of clearly different pairs came in the right order, where we asked for 80%. Its eight values on Cu, Ag, Pt and Pb were all within 20%, and two on TiN(100) within 31%. On Nb(110) it was five times the measured value, whose surface probably held oxygen. Its dipoles were 28% under the measured one on Cu(111), and 76% under on Pt(111). In PBEsol tests, steps' energies on Cu(111), Cu(100), Ru(0001), Mo(110) and Ir(111) stayed within ±1.5% in slabs 16 to 24 Å thick. Al's were up to 17% higher at 18 Å than at 24 Å with a denser k-mesh and wider smearing, and their dipoles were up to 3.5 times as large, or of the other sign. From 24 to 36 Å, four of Al's then stayed within ±3%, though their dipoles still moved by 10 to 28%. One on Ir(110) varied by ±9% from 18 to 30 Å, one on Pb(100) by ±10% from 18 to 24 Å, and one on Pb(111) by ±13% from 18 to 36 Å. On wide terraces of Cu and Ag, a k-mesh 1.7 times as dense each way moved them by 1 to 3%. Relaxing in each method moved those on Cu, Ru, Mo and TiN(100) by at most 0.5%. None of 13 steps found a lower structure when shaken in a cell twice as long.", "step_energy_meV_per_period": {"r²SCAN+rVV10": 1065, "PBEsol": 1087, "RPBE": 852, "LDA": 1150}, "step_energy_meV_per_ang": {"r²SCAN+rVV10": 229.2, "PBEsol": 235.3, "RPBE": 180.8, "LDA": 250.0}, "agreement": "The methods agree on its sign, and their range is 29% of their mean.", "changes_in_PBEsol's_energy_per_period_in_numerical_checks": {"a slab about 13 Å thick in place of 18": "-22 meV (2%)", "a k-mesh about 1.25 times as coarse each way": "+0 meV (0%)", "the two flat slabs of the nearest thicknesses in place of the line through all": "-9 meV (1%)"}, "trial_with_spin": "In r²SCAN+rVV10, on the relaxation's k-mesh and begun with 1 μB on each transition-metal atom, the thinner slab kept up to 0.76 μB on an atom, and changed in energy by -21 meV for each period of step, with its terrace and all that lies beneath.", "vicinal_face's_surface_energy_J_per_m2": {"r²SCAN+rVV10": 2.851, "PBEsol": 2.692, "RPBE": 2.004, "LDA": 2.886}, "vicinal_face's_work_function_eV": {"r²SCAN+rVV10": 5.0, "PBEsol": 5.06, "RPBE": 4.76, "LDA": 5.33}, "step_dipole_debye_per_period": {"r²SCAN+rVV10": 0.378, "PBEsol": 0.369, "RPBE": 0.346, "LDA": 0.359}, "change_in_PBEsol's_dipole_on_the_thinner_slab": "+0.018 debye (5%)", "in_PBEsol": {"missing_neighbours_per_period_beyond_the_terraces'": 4.0, "estimate_from_the_terrace's_energy_and_square_roots_of_neighbour_counts_meV_per_period": 1434, "fall_in_the_step's_energy_by_relaxation_meV_per_period": 146, "slab": {"face": "(465)", "atoms": {"Rh": 83}, "thickness_in_the_terrace's_layers": 8.3, "cell_ang": [[4.622, 0.0, 0.0], [-1.541, 13.52, 0.0], [0.0, 0.0, 29.6]], "upper_face's_atoms_that_lack_neighbours": ["Rh at 2.32 13.34 23.48; 6 neighbours; moved by +0.01 -0.09 -0.14; bonds -2.7%; d centre -2.21 eV", "Rh at 0.01 12.08 23.30; 8 neighbours; moved by +0.01 -0.03 -0.10; bonds -1.4%; d centre -2.50 eV", "Rh at 2.31 10.78 23.12; 9 neighbours; moved by +0.00 -0.01 -0.07; bonds -1.0%; d centre -2.60 eV", "Rh at 0.00 9.47 22.91; 9 neighbours; moved by +0.00 -0.01 -0.06; bonds -0.7%; d centre -2.58 eV", "Rh at 2.31 8.18 22.70; 9 neighbours; moved by +0.00 +0.02 -0.06; bonds -0.6%; d centre -2.58 eV", "Rh at 0.00 6.86 22.49; 9 neighbours; moved by +0.00 +0.01 -0.06; bonds -0.5%; d centre -2.55 eV", "Rh at 2.31 5.54 22.27; 9 neighbours; moved by +0.00 +0.01 -0.05; bonds -0.5%; d centre -2.55 eV", "Rh at -0.01 4.23 22.07; 9 neighbours; moved by -0.01 +0.01 -0.04; bonds -0.6%; d centre -2.57 eV", "Rh at 2.30 2.92 21.87; 9 neighbours; moved by -0.01 +0.02 -0.03; bonds -0.6%; d centre -2.58 eV", "Rh at -0.01 1.60 21.71; 10 neighbours; moved by -0.01 +0.02 +0.03; bonds -0.2%; d centre -2.73 eV", "Rh at 2.29 0.31 21.50; 11 neighbours; moved by -0.02 +0.04 +0.03; bonds -0.2%; d centre -2.93 eV"]}}, "terrace's_surface_energy_J_per_m2": {"r²SCAN+rVV10": 2.615, "PBEsol": 2.445, "RPBE": 1.817, "LDA": 2.623}, "terrace's_work_function_eV": {"r²SCAN+rVV10": 5.23, "PBEsol": 5.29, "RPBE": 4.96, "LDA": 5.54}, "bulk_lattices_ang": {"r²SCAN+rVV10": {"a": 3.795}, "PBEsol": {"a": 3.774}, "RPBE": {"a": 3.848}, "LDA": {"a": 3.754}}, "doubts": ["Some of these results are doubtful; see the notes after them."], "notes_on_the_results": {"doubts": ["In r²SCAN+rVV10, spin lowers the thinner slab by 21 meV for each period of step, so that method's values, which are without spin, aren't of its lowest state. The other methods weren't tried with spin."]}, "run_times": ["r²SCAN+rVV10 fit of a bulk lattice, in VASP (1 atoms): 94 s on 16 vCPUs (AMD EPYC).", "PBEsol fit of a bulk lattice, in VASP (1 atoms): 28 s on 16 vCPUs (Intel Xeon).", "RPBE fit of a bulk lattice, in VASP (1 atoms): 28 s on 16 vCPUs (AMD EPYC).", "LDA fit of a bulk lattice, in VASP (1 atoms): 46 s on 16 vCPUs (AMD EPYC).", "PBEsol relaxation of a slab, in VASP, 2 runs (60 to 83 atoms): 941 to 2,053 s each on 32 vCPUs (AMD EPYC).", "r²SCAN+rVV10 single point of a slab, in VASP, 3 runs (60 to 83 atoms): 726 to 28,247 s each on 32 vCPUs (AMD EPYC).", "PBEsol relaxation of a slab, in VASP, 9 runs (4 to 12 atoms): 37 to 351 s each on 16 vCPUs (AMD EPYC).", "r²SCAN+rVV10 single point of a slab, in VASP, 10 runs (4 to 12 atoms): 109 to 976 s each on 16 vCPUs (AMD EPYC, Intel Xeon).", "PBEsol single point of a slab, in VASP, 3 runs (60 to 83 atoms): 3,526 to 6,795 s each on 32 vCPUs (AMD EPYC).", "PBEsol single point of a slab, in VASP, 9 runs (4 to 12 atoms): 33 to 342 s each on 16 vCPUs (AMD EPYC).", "RPBE single point of a slab, in VASP (83 atoms): 7,214 s on 32 vCPUs (AMD EPYC).", "RPBE single point of a slab, in VASP, 9 runs (4 to 12 atoms): 57 to 379 s each on 16 vCPUs (AMD EPYC, Intel Xeon).", "LDA single point of a slab, in VASP (83 atoms): 7,601 s on 32 vCPUs (AMD EPYC).", "LDA single point of a slab, in VASP, 9 runs (4 to 12 atoms): 38 to 440 s each on 16 vCPUs (AMD EPYC)."]}